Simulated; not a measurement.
{"formula": "Cd4Te3S", "space_group": "Pmm2", "property": "point defect", "of": {"defect": "S vacancy"}, "method": {"name": "DD-RSH-CAM supercell at one k-point, with the atoms held where r²SCAN+rVV10 left them after a search in PBEsol, and corrected for its size", "program": "VASP 6.6.1, with our DFT code for the band gap and the permittivities, and pydefect 0.10.1 for the correction", "known_error": "Seven anion vacancies' levels were 0.2 eV from measured ones on average."}, "notes": ["Charges from +2 to −2 were calculated, in a supercell of 48 atoms whose images lie 11.0 Å apart. There, at one mean-value k-point, away from Γ, VASP relaxed 13 defect structures with PBEsol, and then, with r²SCAN+rVV10, the best at each charge that the defect held. A relaxation stops, often at its first step in the second functional, once it is predicted to gain under 4 meV more in the first or 8 meV in the second, and that gain is counted. One that runs out of steps may have up to 50 meV left. The size correction (after Kumagai and Oba) uses a static permittivity of 10.3 to 10.6 by axis.", "VASP then ran DD-RSH-CAM on four of the defect's structures and on the perfect cell, with the atoms held. Those are the states that were stable in r²SCAN or might become so, and the hybrid hasn't tested any other charge. The valence-band top is the perfect cell's highest level, moved by r²SCAN's step from its k-point to the true top, and the gap of 1.7 eV is DD-RSH-CAM's by our DFT code. These values leave out spin–orbit coupling, which narrows the ground state's gap by 0.18 eV. DD-RSH-CAM's share of exact exchange falls from 100% at short range to 14% at long range, which is the inverse of the crystal's electronic permittivity, and is half way between at 0.4 Å.", "The remaining notes are on the crystal's structure and ground state.", "Without spin–orbit coupling, a narrow gap in r²SCAN+rVV10 of a compound of Sb, Te, Hg or Tl can be too wide as well as too narrow.", "With spin–orbit coupling a gap in r²SCAN+rVV10 is usually too narrow, so it needn't be nearer the real one than the gap without."], "caution": "The crystal's structure or ground state is in some doubt; see the notes after the results.", "structure": {"cell": {"a": 4.493, "b": 9.017, "c": 6.305}, "sites": [["Cd", "1a", 0, 0, 0], ["Cd", "1b", 0, 0.5, 0.0561], ["Cd", "2h", 0.5, 0.2697, 0.4989], ["Te", "1c", 0.5, 0, 0.2673], ["Te", "2g", 0, 0.2628, 0.7653], ["S", "1d", 0.5, 0.5, 0.2623]], "relaxed_in": "r²SCAN+rVV10", "starting_structure": "a calculated one, made by putting other elements into a structure from the Materials Project or the Crystallography Open Database and relaxing it with the learned potential PET-OMat"}, "values": {"host_band_gap_eV": 1.7, "stable_charges": [2, 0], "transition_levels": [{"charges": "+2/0", "above_valence_band_eV": 0.94, "below_conduction_band_eV": 0.76}]}, "ground_state": {"method": "r²SCAN+rVV10", "program": "our DFT code", "energy_above_hull_meV_per_atom": 21, "magnetic_order": "none"}, "notes_on_the_results": {"notes": ["As the Fermi level rises through the gap, the defect's charge goes from +2 to 0. (+2/0) lies 0.94 eV above the valence-band top and 0.76 eV below the conduction-band bottom. It takes more than one electron at once (negative U), and there the charge +1 lies 0.70 eV higher by a hydrogen-like estimate. No negative state was found to be stable in the gap (though the crossing (0/−1) lies only 0.10 eV inside the conduction band).", "Counting from the valence-band top, the study from r²SCAN+rVV10's energies, in HSE06's gap of 1.3 eV, has (+2/0) at 0.60 eV. That puts (+2/0) 0.75 eV below HSE06's conduction-band bottom.", "At a charge of +2, its 4 nearest Cd (at first 2.56 to 2.60 Å away) move about 0.85 Å outwards. At a charge of 0, its 4 nearest Cd (at first 2.56 to 2.60 Å away) move by up to 0.9 Å outwards and 0.6 Å inwards.", "The remaining notes are on the crystal's structure and ground state.", "Another structure of this formula, one from Alexandria in space group Pmn2_1, lies 7 meV per atom below the crystal."]}, "run_times": {"this_property": ["Our DFT code, r²SCAN DFPT permittivity and Born charges with their ground state (8 atoms, 96 k-points, 350-point k-mesh for the density and further k-points of its own for the field's response): 3.5 min on 4 vCPUs (AMD EPYC 9R45).", "Our DFT code, RPA@r²SCAN dielectric matrix at one q-point with its ground state (8 atoms, 2 k-points, 1,066 empty bands, 150 eV screening cutoff): 25 s on 16 vCPUs (AMD EPYC).", "Our DFT code, DD-RSH-CAM single point (8 atoms, 72 k-points): 2.2 min on 16 vCPUs (AMD EPYC).", "Our DFT code, r²SCAN single point, 2 runs (8 atoms): 12 s (140 k-points) and 21 s (36 k-points) on 4 vCPUs (AMD EPYC).", "Our DFT code, r²SCAN single point with band energies, 4 runs (8 atoms): from 11 s (96 k-points, bands at 4 k-points) to 65 s (96 k-points, bands at 108 k-points) on 4 vCPUs, summing to 2.3 min.", "Our DFT code, HSE06 single point (8 atoms, 72 k-points): 81 s on 16 vCPUs (AMD EPYC).", "Our DFT code, r²SCAN DFPT Γ-point phonons, permittivity and Born charges with their ground state (8 atoms, 96 k-points, 350-point k-mesh for the density and further k-points of its own for the field's response): 9.9 min on 4 vCPUs (Intel Xeon Platinum 8488C).", "pydefect, finite-size charge corrections, 16 runs: 2 to 4 s each on 4 vCPUs (AMD EPYC), summing to 41 s.", "Its runs, timed or not, include those on the perfect crystal, and the semilocal search for the defect's structures."]}}